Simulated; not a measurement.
{"formula": "Sc4IrAu2Zn", "space_group": "R-3m", "property": "relaxed structure and formation energy", "method": {"name": "r²SCAN", "program": "our DFT code", "known_error": "On alloys and other crystals with few anions or none in our tests, it missed measured formation enthalpies by 0.05 eV per atom and volumes by 1.5% on average. Its competing phases and elements may have used any of our builds. Put on one zero, their energies agreed within 0.13 meV per atom in nine of ten, but about one magnetic run in fifty ended in another state."}, "notes": ["A learned potential took the relaxation's first steps, and DFT finished it. No distortion of lower symmetry was looked for, except any that an order of spins or orbitals brings, so the crystal may be unstable against one.", "The values with spin–orbit coupling rest on a further run, with no atom moved. All the others leave it out. In our tests on six compounds, our DFT code and VASP differed by 0.01 eV per atom on average in the coupling's effect on the formation energy.", "The hull is built from a list of measured and predicted phases of these elements, in the same method. Most of those were relaxed by a learned potential and then loosely by DFT, which in a few left the potential's cell as it was.", "In our tests the cohesive energies of 22 transition metals missed by 0.4 eV per atom on average, and a compound carries its elements' errors in proportion.", "The states at the Fermi level are averaged over about 0.1 eV.", "A label such as Sc1 counts that element's sites, in the structure's order.", "The formation energy is relative to hcp Sc (ferromagnetic in r²SCAN, unlike the real metal; the moments lower that metal by about 40 meV per Sc atom), fcc Ir, fcc Au and hcp Zn.", "Our list of phases has no other structure of this formula, so none was compared."], "structure": {"cell": {"a": 4.714, "c": 23.075}, "sites": [["Sc", "6c", 0, 0, 0.1194], ["Sc", "6c", 0, 0, 0.3704], ["Ir", "3a", 0, 0, 0], ["Au", "6c", 0, 0, 0.2424], ["Zn", "3b", 0, 0, 0.5]], "relaxed_in": "r²SCAN", "before_relaxation": {"source": "a calculated one from the Alexandria database", "space_group": "R-3m", "cell": {"a": 4.74, "c": 23.25}, "sites": [["Sc", "6c", 0, 0, 0.1191], ["Sc", "6c", 0, 0, 0.3702], ["Ir", "3a", 0, 0, 0], ["Au", "6c", 0, 0, 0.2421], ["Zn", "3b", 0, 0, 0.5]]}}, "values": {"formation_energy_eV_per_atom": -0.808, "energy_above_hull_meV_per_atom": 18, "cohesive_energy_eV_per_atom": 4.75, "band_gap_eV": 0.0, "states_at_fermi_level_per_eV_per_atom": 0.6, "unenhanced_sommerfeld_coefficient_mJ_per_K2_per_mol_of_atoms": 1.42, "density_g_per_cm3": 9.33, "volume_Å3_per_atom": 18.5, "magnetic_order": "none", "formation_energy_with_spin_orbit_eV_per_atom": -0.822, "band_gap_with_spin_orbit_eV": 0.0, "states_at_fermi_level_with_spin_orbit_per_eV_per_atom": 0.63, "dimensions_of_bonding": 3, "is_polar": false, "nearest_neighbours_Å": {"Sc–Ir": 2.75, "Sc–Au": 2.8, "Sc–Zn": 2.93}, "neighbours": {"Sc1": "1 Ir at 2.75 Å, 4 Au (3 at 2.80 and 1 at 2.84 Å), 3 Zn at 2.93 Å and 6 Sc (3 at 3.32 and 3 at 3.49 Å)", "Sc2": "3 Ir at 2.85 Å, 4 Au (1 at 2.95 and 3 at 2.99 Å), 1 Zn at 2.99 Å and 6 Sc (3 at 3.21 and 3 at 3.32 Å)", "Ir": "8 Sc (2 at 2.75 and 6 at 2.85 Å) [cube]", "Au": "8 Sc at 2.80 to 2.99 Å and 3 Zn at 3.23 Å", "Zn": "8 Sc (6 at 2.93 and 2 at 2.99 Å) and 6 Au at 3.23 Å"}, "shortest_distances_of_other_pairs_Å": {"Ir–Au": 3.44}, "lowest_mixture_of_other_formulas": [{"formula": "Sc6Au5Zn", "space_group": "Cmmm", "share_of_atoms": 0.5, "formation_energy_eV_per_atom": -0.791, "structure_is_from": "Alexandria"}, {"formula": "Sc4Ir3Zn", "space_group": "R-3m", "share_of_atoms": 0.333, "formation_energy_eV_per_atom": -0.968, "structure_is_by_analogy": true}, {"formula": "Sc2AuZn", "space_group": "P4/mmm", "share_of_atoms": 0.167, "formation_energy_eV_per_atom": -0.651, "structure_is_from": "OQMD"}], "energy_above_that_mixture_meV_per_atom": 18}, "notes_on_the_results": {"notes": ["No lower state came from starting with parallel or opposed spins."]}, "run_times": {"relaxation_and_ground_state": ["The learned potential PET-MAD, first guess at the structure, which DFT may not use (8 atoms): 19 s on 4 vCPUs (AMD EPYC).", "Our DFT code, r²SCAN single point, 11 runs: from 9 s (8 atoms, 256 k-points, light settings) to 32 s (16 atoms, 128 k-points, spin-polarised, light settings) on 4 vCPUs, summing to 3.4 min.", "Our DFT code, r²SCAN relaxation (8 atoms, 256 k-points, 5 steps): 21 s on 4 vCPUs (AMD EPYC).", "Our DFT code, r²SCAN single point with band energies (8 atoms, 338 k-points, bands at 154 k-points): 9 s on 16 vCPUs (AMD EPYC).", "Our DFT code, r²SCAN single point with density of states (8 atoms, 108 k-points, 864-point k-mesh for the density of states): 16 s on 4 vCPUs (AMD EPYC).", "Our DFT code, r²SCAN+SOC single point with density of states (8 atoms, 108 k-points, 864-point k-mesh for the density of states): 16 s on 16 vCPUs (AMD EPYC).", "Together these used 24 vCPU-minutes."]}}